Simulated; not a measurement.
{"formula": "NaHg2", "space_group": "P6/mmm", "property": "plasma frequency and Fermi velocity", "method": {"name": "r²SCAN", "program": "The DFT code and BoltzTraP2 26.3.1", "known_error": "In our tests on 28 metals, its plasma frequencies missed the measured ones by 13% in the median and were mostly too high, most of all in the magnets Fe and FeSn, at 1.7 and 2.6 times the measured."}, "notes": ["BoltzTraP2 interpolated the bands from 555 irreducible k-points. The sums over the Fermi surface are at 300 K, without spin–orbit coupling. The plasma frequency is Drude's, unscreened. All electrons are taken to have one mean free path λ, which isn't calculated. Correlations that make electrons heavier are left out."], "values": {"plasma_frequency_eV": 6.41, "rms_fermi_velocity_1e5_m_per_s": 11.0, "resistivity_times_mean_free_path_1e-16_ohm_m2": 13.6, "lowest_plasma_frequency_eV": 5.86, "highest_plasma_frequency_eV": 7.38, "resistivity_times_mean_free_path_along_best_axis_1e-16_ohm_m2": 10.9, "resistivity_times_mean_free_path_along_worst_axis_1e-16_ohm_m2": 15.5}, "structure": {"cell": {"a": 5.088, "c": 3.249}, "sites": [["Na", "1a", 0, 0, 0], ["Hg", "2d", "1/3", "2/3", 0.5]], "relaxed_in": "r²SCAN", "starting_structure": "a measured one from the Crystallography Open Database"}, "ground_state": {"method": "r²SCAN", "program": "dft", "energy_above_hull_meV_per_atom": 0, "magnetic_order": "none"}, "notes_on_the_results": {"notes": ["The plasma frequency is 5.86 eV in the ab plane and 7.38 along c, with a root mean square of 6.41.", "The resistivity times λ is 15.5 × 10⁻¹⁶ Ω m² in the ab plane and 10.9 along c, with a harmonic mean of 13.6."]}, "run_times": {"this_property": ["r²SCAN single point with band energies, 5 runs (3 atoms, 768 k-points): from 7 s (bands at 96 k-points) to 12 s (bands at 320 k-points) on 4 vCPUs (AMD EPYC), summing to 43 s.", "BoltzTraP2, band interpolation and Boltzmann transport, 3 runs (3 atoms, 3 bands): from 7 s (96 irreducible k-points) to 9 s (555 irreducible k-points) on 4 vCPUs (Intel Xeon), summing to 24 s.", "Together these used 4.5 vCPU-minutes."]}}